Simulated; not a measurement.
{"formula": "CaPd4ZnSn2", "space_group": "R-3m", "property": "plasma frequency and Fermi velocity", "method": {"name": "r²SCAN", "program": "The DFT code and BoltzTraP2 26.3.1", "known_error": "In our tests on 28 metals, its plasma frequencies missed the measured ones by 13% in the median and were mostly too high, most of all in the magnets Fe and FeSn, at 1.7 and 2.6 times the measured."}, "notes": ["BoltzTraP2 interpolated the bands from 396 irreducible k-points. The sums over the Fermi surface are at 300 K, without spin–orbit coupling. The plasma frequency is Drude's, unscreened. All electrons are taken to have one mean free path λ, which isn't calculated. Correlations that make electrons heavier are left out."], "structure": {"cell": {"a": 4.532, "c": 24.696}, "sites": [["Ca", "3a", 0, 0, 0], ["Pd", "6c", 0, 0, 0.1327], ["Pd", "6c", 0, 0, 0.3993], ["Zn", "3b", 0, 0, 0.5], ["Sn", "6c", 0, 0, 0.2456]], "relaxed_in": "r²SCAN", "starting_structure": "a calculated one from the Alexandria database"}, "values": {"plasma_frequency_eV": 6.09, "rms_fermi_velocity_1e5_m_per_s": 8.25, "resistivity_times_mean_free_path_1e-16_ohm_m2": 11.3, "lowest_plasma_frequency_eV": 5.18, "highest_plasma_frequency_eV": 6.49, "resistivity_times_mean_free_path_along_best_axis_1e-16_ohm_m2": 10.2, "resistivity_times_mean_free_path_along_worst_axis_1e-16_ohm_m2": 14.6}, "ground_state": {"method": "r²SCAN", "program": "dft", "energy_above_hull_meV_per_atom": 61, "magnetic_order": "none"}, "notes_on_the_results": {"notes": ["The plasma frequency is 6.49 eV in the ab plane and 5.18 along c, with a root mean square of 6.09. On their own k-mesh, these sums have 0.38 states per eV and atom at the Fermi level.", "The resistivity times λ is 10.2 × 10⁻¹⁶ Ω m² in the ab plane and 14.6 along c, with a harmonic mean of 11.3."]}, "run_times": {"this_property": ["r²SCAN single point with band energies (8 atoms, 392 k-points, bands at 58 k-points): 18 s on 4 vCPUs (AMD EPYC).", "r²SCAN single point with band energies, 4 runs (8 atoms, 392 k-points): from 12 s (bands at 169 k-points) to 17 s (bands at 320 k-points) on 16 vCPUs (AMD EPYC), summing to 60 s.", "BoltzTraP2, band interpolation and Boltzmann transport, 3 runs (8 atoms, 5 bands): from 13 s (396 irreducible k-points) to 18 s (169 irreducible k-points) on 4 vCPUs (AMD EPYC), summing to 48 s.", "Together these used 20 vCPU-minutes."]}}